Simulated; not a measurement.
{"formula": "BaIn2Sn2", "space_group": "I4/mmm", "property": "band gap", "method": {"name": "HSE06, without phonons or spin–orbit coupling", "program": "dft", "known_error": "In our tests HSE06 closed several narrow gaps, of up to 0.3 eV, and an optical one of 0.75 eV. A zero can also be false where the real crystal has a lower symmetry."}, "notes": ["The remaining notes are on the crystal's structure and ground state.", "Another structure of this formula, one from OQMD in space group I4/mmm too but with its atoms arranged differently, lies 61 meV per atom below the crystal.", "r²SCAN puts grey tin, the reference for Sn, about 0.1 eV per atom too far below white tin, the metal (against the real difference in Mehl et al., arXiv:2010.07168). So a metal's formation energy can be about 0.1 eV too high for each Sn atom, as our fit to measured intermetallics also finds, with a wide scatter. That changes its energy above the hull only where elemental Sn is a competing phase."], "values": {"band_gap_eV": 0.0, "band_gap_with_spin_orbit_eV": null}, "structure": {"cell": {"a": 5.102, "c": 24.508}, "sites": [["Ba", "4e", 0, 0, 0.1221], ["In", "4c", 0, 0.5, 0], ["In", "4e", 0, 0, 0.313], ["Sn", "4d", 0, 0.5, 0.25], ["Sn", "4e", 0, 0, 0.4284]], "relaxed_in": "r²SCAN", "starting_structure": "a calculated one from the Alexandria database"}, "ground_state": {"method": "r²SCAN", "program": "dft", "energy_above_hull_meV_per_atom": 78, "band_gap_eV": 0.0, "band_gap_with_spin_orbit_eV": 0.0, "magnetic_order": "none"}, "notes_on_the_results": {"notes": ["HSE06 with spin–orbit coupling wasn't run, since so plain a metal would have no gap with it either."]}, "run_times": {"this_property": ["HSE06 single point with band energies (10 atoms, 64 k-points, bands at 10 k-points): 40 s on 16 vCPUs (Intel Xeon)."]}}